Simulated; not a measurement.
{"film": "Mo", "face": "Mo(110)", "precursor": "MoH2Cp2", "co_reactants": ["NH3", "H2"], "abbreviations": {"CpH": "cyclopentadiene, C5H6", "Cp": "cyclopentadienyl, C5H5"}, "about": "A calculated cycle of thermal atomic layer deposition (ALD), in growth on one face of the film itself, so it says nothing of nucleation on another material. Its values are calculated, and use a measurement only where they say so. The precursor and the process may never have been tried, and volatility wasn't calculated. * marks an adsorbed species, (g) a gas and (s) a solid. Formulas show which atoms are joined, and no multiple bonds.", "caveat": "In rev-vdW-DF2's tests of this slab with Cl, CO and an adatom, a finer k-mesh than the energies' moved an energy of adsorption by up to 0.03 eV (1.5%), a wider cell (where the site was the same) by 0.02 eV (0.8%), and more held layers by 0.02 eV (0.9%), where the percentages are of those energies' mean size. ", "series": ["Thermal ALD on Mo(110) with NH3 and then H2, in which the metal's precursor changes", "Thermal ALD on Mo(110) from MoH2Cp2, in which the co-reactant changes", "Thermal ALD from MoH2Cp2 and NH3 and then H2, in which the film or its face changes"], "conditions": "MoH2Cp2 at 10 Pa for 2 s, then NH3 at 100 Pa for 10 s, then H2 at 100 Pa for 10 s, each followed by 5 s in vacuum.", "method": {"slab": "The slab was cut from the crystal at rev-vdW-DF2's lattice (a = 3.149 Å), and is 6.7 Å thick, with its lowest 50% of atoms held.", "dft": "Plane-wave PAW DFT in our DFT code. Each adsorbed fragment and each step was calculated alone on a slab about 11 to 14 Å wide. Learned potentials proposed poses and paths, and rev-vdW-DF2 gave the structures and the adsorbates' harmonic vibrations. r²SCAN+rVV10, optB88-vdW and RPBE are single points on those. optB88-vdW is close kin to rev-vdW-DF2, so their agreement shows little. RPBE has no dispersion, and can leave a molecule unbound on those structures, which acts as a false barrier to its landing, so its kinetics means little for bulky precursors.", "network": "The steps were listed by rule: the loss of each ligand, the scissions of small fragments, chosen transfers of H and of ligands, and the ways to volatile products. A step outside that list may be faster. A metal complex or silane that any of our cycles doses is taken only in the pose in which it lands, even where a step makes it on the face. Some have a form that is lower by 0.2 to about 2 eV, so such a step can be far too slow. A larger ligand breaks down only by the one or two routes that a rough search with the learned potential PET-MAD found easiest, and takes H in one order. That choice matters: for one Ru precursor, adding other cycles' carbon fragments cut the growth 7 to 600 times, and the precursor's own deposition thousands of times.", "rates": "Harmonic transition-state theory, on the adsorbates' own modes less a saddle's lowest, with those under 50 cm⁻¹ raised to that, and ideal gases with their full entropy. There's no tunnelling, and equivalent paths count once. Diffusion and a molecule's landing in its adsorbed state are assumed to have no barrier. An atom joins or leaves a solid, with no barrier, as a bare adatom. On a flat face a lone one usually lies well above the solid, so the last ligand may leave more easily at a real step or island. A metal atom can also do so with one of the face's O, as at a kink, and in a further run with one halogen. Either can give etching, which may or may not be real. Where DFT's layers of a compound film's own elements, or of Al or Zn, gather into islands, atoms also pass straight between those and the solids, which can speed etching as well as growth, though a step's values are a lone adatom's. Other atoms first have to leave theirs.", "simulation": "Our own mean-field rate equations, with 15 sites a nm² and nothing fitted to measurements, ran from the clean face for up to 100 cycles. Residues can go on building up for thousands, so even a growth that isn't marked as still changing may later fall, or stop. By-products never return, one with a metal, Si or B but no C or H leaves no faster than its vapour pressure in that functional allows (where it isn't also a reactant, and the calculated solids and 100 Pa of O2 can make it up; RPBE's is often many powers of ten above the others', and can give false etching), and the face keeps its structure. In a cycle, residues stay on top and block the face, and a solid that their chemical potentials favour is only noted. The precursor was also run by itself, on the steps that all its cycles on this face share, and once more with its metal's carbides, nitrides, oxides and phosphides free to grow and one atomic layer of the film within reach. Any carbon of its own can also become graphite, with no barrier, in a third such run, and in no other. In those three its own O, and its N except on a nitride, are crowded as its other fragments are. No other solid has a surface of its own, so the model can miss the growth of an oxide that ends a real window. The cycles ended sooner only where they repeated exactly, or were very slow to integrate. Any others are marked as still changing if their deposit varied by over 5% plus 0.005 atoms a nm² in the last 30, unless they swing. A swing's mean can depend on the time steps. Bare foreign adatoms that are under 1e-20 a site name no solid, unless the face also holds islands of them, or bare carbon chains.", "crowding": "A fragment's binding weakens as in DFT's layers of it, or of one with the same two or more atoms other than H, and steeply beyond the densest, which a small cell can make too sharp for a large ligand. Any other, and NH3, is raised by the layer's spreading pressure times its van der Waals footprint, and if it's volatile by at most its binding. Any attraction in DFT's layers is left out, unless single atoms gather into islands. A gas with a calculated vapour pressure counts as volatile above 1e-4 Pa, a sharp switch that can itself start or stop the growth. Only this cycle's own layers lend their curves, so another cycle on this face may crowd the same fragment differently. A molecule that may lie on top of the layer takes almost no room, so one that evaporates slowly can pile up past a layer. A metal complex's saddle is raised as its reactants are, and any other by the mean of its two sides. There are no hydrogen bonds between unlike species, so NH3 and H2O are hindered too much. In 5678 of our rev-vdW-DF2 calculations of a fragment or a saddle in a layer of another, made after this rule was chosen, the mean rise was 0.52 eV, and 0.80 eV by this rule, whose mean error was 0.50 eV (77% of the rises' mean size). 40% of those layers were of O, CO, Cl or F, and 75% on pure metals. A full layer can jam, since a step's products need their whole size in it, which can give a false lack of growth. Growth can be very sensitive to those sizes: making one residue 7% smaller cut one cycle's a hundredfold, and giving fragments that differ only in H their own sizes, in place of one, moved some onsets by over 200 K, in several functionals alike. The model also assumes that H crowds only H, that bare metal atoms crowd only each other, that a co-reactant's own O, N, halogen, Si, B, Al or Zn species crowd only each other (but for O beside a halide or oxide precursor), and that all the rest crowd each other. In DFT's layers those groups do crowd each other. The assumption stands in for a real layer's defects and for reactions on top of it, so the groups' amounts can add up to more than a real face holds. One further run has a single group. Where a layer was calculated in two cells, and its lone fragment binds more strongly in the wider one than in the narrower, that gain is left out, as is any smaller repulsion."}, "checks_against_measurements": ["This model missed our pass mark against published processes (70% of each outcome right, and temperatures within 50 K, better than guessing their median and 75% in order). So did an earlier version, whose cases guided its changes. It ran at its own doses, on flat faces, and is fitted to no case, but wasn't built blind to any. Growth counted, self-limited or not, at any temperature that the paper tried, unless one foreign solid stayed favoured. The figures are rev-vdW-DF2's. Its new cases are too few for a pass. Of 6 processes that grew the metal, it grew it in 3, but all of those are just old cases with one more dose. In 6 that grew an oxide or a nitride, it grew no metal, but nothing else either. For 7 precursors, its temperatures of decomposition were a mean 219 K from the published ones (42% of the absolute temperature; +162 K with its sign), or 120 K (23%; +40 K) if their carbon can become graphite, against 85 K for guessing their median. Many of the published ones are only upper bounds, and one is disputed. On the old cases, which are no test of the changes, it grew the metal in 19 of the 24 that did (RPBE in 4, and rev-vdW-DF2 in 2 if every adsorbate crowds every other), and wrongly in 3 of the 11 that didn't. It was off by 78 K (16%; +58 K) in 18 lowest reported temperatures of growth, against 47 K for guessing, and by 267 K (50%; +255 K) in 8 of decomposition, or 126 K (24%; +37 K) with graphite, against 86 K. Temperatures outside 50 to 650 °C count as those ends, and without graphite 9 of the 15 precursors didn't decompose below 650 °C. Most of the processes that grew the metal burn the ligands of Ru, Rh or Ir, and none confirms the model's growth from a chloride, or of a silicide or an aluminide.", "Against the tabulated enthalpies of 26 whole reactions of 12 precursors (halides, carbonyls and RuO₄), for each molecule of precursor, the mean absolute error was 1.57 eV (47% of the mean size) in rev-vdW-DF2, 1.59 (47%) in r²SCAN+rVV10, 1.94 (57%) in optB88-vdW and 1.76 (52%) in RPBE. Every one was too far uphill in every method, so the methods' spread doesn't show this error. VASP repeated three of them in all but RPBE, and was a further 0.05 to 0.36 eV uphill (2% to 13% of the error). In rev-vdW-DF2, 93 differences between them of over 0.3 eV (5.1 on average) were 15% off, and 95% had the right sign. So rev-vdW-DF2 missed our pass mark (0.5 eV and 15%). For 3 that burn two precursors' ligands, the mean absolute error was 5.53 eV (8.9% of the mean size) in rev-vdW-DF2, 4.46 (7.1%) in r²SCAN+rVV10, 5.67 (9.1%) in optB88-vdW and 4.88 (7.8%) in RPBE. So rev-vdW-DF2 missed our pass mark (the same).", "Against 15 barriers of small molecules on Ru, Rh, Ir and NiAl, derived from measurements (three are those of functionals that match molecular beams, one of them RPBE), the mean absolute error was 0.41 eV (46% of the mean size) in rev-vdW-DF2, 0.50 (55%) in r²SCAN+rVV10, 0.35 (39%) in optB88-vdW and 0.16 (18%) in RPBE. On average rev-vdW-DF2 put the 7 from the gas 0.56 eV (77%) too low, the 5 splittings on the surface 0.29 eV (31%) too low and the 3 recombinations 0.28 eV (22%) too high. In rev-vdW-DF2, 29 differences between them of over 0.2 eV (0.87 on average) were 58% off, and 86% had the right sign. So rev-vdW-DF2 missed our pass mark (0.2 eV and 25%, with differences under 50% off and 85% right in sign). RPBE met it. Trends between faces are barely tested. No measured case had a halogen, a precursor or a large ligand, or was on Mo or a silicide.", "Against 9 binding energies of H, O and small molecules on Ru, Rh and Ir, derived from measurements, the mean absolute error was 0.33 eV (29% of the mean size) in rev-vdW-DF2, 0.49 (43%) in r²SCAN+rVV10, 0.33 (29%) in optB88-vdW and 0.29 (25%) in RPBE. In rev-vdW-DF2, all of them were too strong. RPBE's error is mostly that of NH₃ and two alkanes, which it binds too weakly or not at all. In rev-vdW-DF2, 7 differences between them of over 0.2 eV (0.61 on average) were 25% off, and 100% had the right sign. So rev-vdW-DF2 missed our pass mark (0.2 eV and 25%, with differences under 50% off and 85% right in sign). Trends between faces are barely tested. No measured case had a halogen, a precursor or a large ligand, or was on Mo or a compound."], "this_network": {"fragments": 68, "steps": {"with a saddle": 95, "with no saddle on their lowest proposed path": 1, "with an estimated top": 5}, "layers": 13}, "how_steps_are_given": "Each functional's list is the reaction energy and the barrier (electronic, in eV), and log10 of the rate constant per second at 200, 300 and 400 °C. All are for the bare face, and count from reactants that lie apart, so crowding changes them. A rate is the constant times each reactant's coverage, and a landing's is for one site at its dose's pressure. The bonds and the prefactor are rev-vdW-DF2's, and the prefactor goes with the electronic barrier at 300 °C. The lists of fastest steps rank only scissions, chosen transfers and desorption, and not additions or most other reverse steps, which may be faster.", "cycle": {"simulation": "rev-vdW-DF2's at 625 °C", "outcome": "self-limited growth, with solid MoC favoured", "its last cycle's balance for each Mo atom, to two figures, without traces but with side reactions, which an endless supply of gas can make huge": "MoH2Cp2(g) + 2000 NH3(g) → Mo(s) + 0.055 C2H4(g) + 0.19 C2H2(g) + 9.5 HCN(g) + 3000 H2(g) + 980 N2(g)", "route": "One closed route along that cycle's net flows, for one unit of Mo. Others run beside it, so its net reaction needn't be the balance. On balance this route takes up no H2.", "net": {"reaction": "MoH2Cp2(g) + 10 NH3(g) → Mo(s) + 10 HCN(g) + 16 H2(g)", "electronic energy, and free energy at 200, 300 and 400 °C with each gas at 1 bar, in eV": {"rev-vdW-DF2": [20.32, 7.1, 5.08, 3.02], "r²SCAN+rVV10": [22.68, 9.47, 7.44, 5.38], "optB88-vdW": [19.19, 5.97, 3.95, 1.89], "RPBE": [18.89, 5.67, 3.65, 1.59]}, "agreement": "The functionals agree on the sign at 300 °C, where they differ by up to 3.79 eV, or 75% of its mean size.", "by_other_methods": {"about": "Enthalpy at 298 K, partly from measurement. The gases and the solid's free atoms are in each method, in Gaussians, with rev-vdW-DF2's vibrations. The atoms condense by their elements' measured enthalpies of sublimation (CRC Handbook, 2000), and a compound forms from its elements in rev-vdW-DF2. It has no spin–orbit coupling, whose lowering of a heavy atom would put deposition further downhill. No rate or simulation uses it. Against the tabulated enthalpies of 12 reductions of gaseous halides and oxides by H₂, the mean absolute error was 0.46 eV (20% of the mean size) in ωB97M-V, 0.55 (23%) in ωB97M(2) and 0.35 (15%) in CCSD(T). So ωB97M-V missed our pass mark (0.5 eV and 15%). On the 26 reactions by which the slabs' methods were checked, the mean absolute error was 0.72 eV (21% of the mean size) in ωB97M-V, 0.85 (25%) in ωB97M(2) and 0.32 (9.4%) in CCSD(T). On the 3 that burn ligands, the mean absolute error was 1.68 eV (2.7% of the mean size) in ωB97M-V, 1.68 (2.7%) in ωB97M(2) and 0.32 (2.1%) in CCSD(T) (on the 1 that gave a value). No scored case had Rh or Ir.", "enthalpy_at_25_°C_eV": {"CCSD(T)": 15.52, "ωB97M-V": 16.64, "ωB97M(2)": 16.35}}}, "doses": [{"dose": "MoH2Cp2", "sum": "MoH2Cp2(g) → Mo(s) + 6 H2(g) + 4 C2* + 2 C*", "steps": [{"step": "MoH2Cp2(g) → MoH2Cp2*", "rev-vdW-DF2": [-4.62, 0.0, 3.7, 3.7, 3.7], "r²SCAN+rVV10": [-5.03, 0.0, 3.7, 3.7, 3.7], "optB88-vdW": [-4.42, 0.0, 3.7, 3.7, 3.7], "RPBE": [-2.34, 0.0, 3.7, 3.7, 3.7]}, {"step": "MoH2Cp2* → MoHCp2* + H*, with no saddle by assumption", "note": "Many starts of MoH2Cp2* fell apart as they relaxed on the learned potential PET-MAD, so the simulation lets it split and rejoin with no saddle, beside any path that has one. DFT didn't test that.", "reaction_energy_eV": {"rev-vdW-DF2": -0.2, "r²SCAN+rVV10": -0.22, "optB88-vdW": -0.19, "RPBE": -0.21}}, {"step": "MoHCp2* → MoCp2* + H*", "rev-vdW-DF2": [-0.12, 0.1, 12.2, 12.3, 12.4], "r²SCAN+rVV10": [-0.17, 0.11, 12.1, 12.2, 12.3], "optB88-vdW": [-0.11, 0.11, 12.1, 12.2, 12.4], "RPBE": [-0.11, 0.12, 11.9, 12.1, 12.2], "bonds_at_the_saddle": "Mo–H 2.58 Å", "log10_prefactor": 13.2}, {"step": "MoCp2* → Mo(Cp)* + (Cp)*", "rev-vdW-DF2": [-0.1, 0.43, 8.1, 9.0, 9.7], "r²SCAN+rVV10": [-0.09, 0.48, 7.5, 8.6, 9.3], "optB88-vdW": [-0.06, 0.29, 9.6, 10.3, 10.8], "RPBE": [0.15, 0.16, 11.0, 11.4, 11.8], "bonds_at_the_saddle": "Mo–C 3.42 Å", "log10_prefactor": 12.8}, {"step": "Mo(Cp)* → Mo* + (Cp)*", "rev-vdW-DF2": [-0.03, 0.15, 11.0, 11.3, 11.5], "r²SCAN+rVV10": [-0.05, 0.18, 10.7, 11.1, 11.3], "optB88-vdW": [-0.07, 0.11, 11.4, 11.7, 11.9], "RPBE": [-0.12, 0.11, 11.4, 11.6, 11.8], "bonds_at_the_saddle": "Mo–C 3.27 Å", "log10_prefactor": 12.6}, {"step": "(Cp)* → CHCHCHCHCH*", "times": "2", "rev-vdW-DF2": [-0.53, 0.63, 6.7, 7.8, 8.6], "r²SCAN+rVV10": [-0.61, 0.65, 6.6, 7.7, 8.5], "optB88-vdW": [-0.52, 0.66, 6.4, 7.6, 8.4], "RPBE": [-0.46, 0.69, 6.2, 7.4, 8.2], "bonds_at_the_saddle": "C–C 2.00 Å", "log10_prefactor": 13.4}, {"step": "CHCHCHCHCH* → CHCHCCHCH* + H*", "times": "2", "rev-vdW-DF2": [-0.44, 0.43, 10.5, 11.0, 11.4], "r²SCAN+rVV10": [-0.53, 0.4, 10.7, 11.2, 11.6], "optB88-vdW": [-0.42, 0.48, 9.9, 10.5, 11.0], "RPBE": [-0.38, 0.49, 9.8, 10.5, 10.9], "bonds_at_the_saddle": "C–H 1.54 Å", "log10_prefactor": 14.8}, {"step": "CHCHCCHCH* → CHCHC* + C2H2*", "times": "2", "rev-vdW-DF2": [-0.74, 0.59, 7.0, 8.1, 8.9], "r²SCAN+rVV10": [-0.89, 0.61, 6.8, 7.9, 8.7], "optB88-vdW": [-0.68, 0.65, 6.4, 7.6, 8.4], "RPBE": [-0.75, 0.61, 6.9, 8.0, 8.8], "bonds_at_the_saddle": "C–C 1.98 Å", "log10_prefactor": 13.3}, {"step": "CHCHC* → CHC* + CH*", "times": "2", "rev-vdW-DF2": [-0.91, 0.38, 9.2, 9.9, 10.3], "r²SCAN+rVV10": [-1.03, 0.37, 9.4, 10.0, 10.4], "optB88-vdW": [-0.91, 0.4, 9.0, 9.7, 10.2], "RPBE": [-0.94, 0.39, 9.2, 9.8, 10.3], "bonds_at_the_saddle": "C–C 1.86 Å", "log10_prefactor": 13.2}, {"step": "C2H2* → CHC* + H*", "times": "2", "rev-vdW-DF2": [-0.03, 1.07, 3.5, 5.3, 6.5], "r²SCAN+rVV10": [-0.08, 1.12, 3.0, 4.8, 6.1], "optB88-vdW": [-0.01, 1.1, 3.2, 5.0, 6.3], "RPBE": [0.01, 1.12, 3.0, 4.9, 6.2], "bonds_at_the_saddle": "C–H 1.69 Å", "log10_prefactor": 14.7}, {"step": "CHC* → C2* + H*", "times": "4", "rev-vdW-DF2": [-0.15, 1.0, 3.8, 5.5, 6.6], "r²SCAN+rVV10": [-0.21, 1.02, 3.6, 5.3, 6.5], "optB88-vdW": [-0.14, 1.05, 3.3, 5.1, 6.3], "RPBE": [-0.1, 1.05, 3.3, 5.0, 6.3], "bonds_at_the_saddle": "C–H 1.39 Å", "log10_prefactor": 14.3}, {"step": "CH* → C* + H*", "times": "2", "rev-vdW-DF2": [-0.01, 1.11, 2.3, 4.2, 5.5], "r²SCAN+rVV10": [-0.03, 1.18, 1.5, 3.5, 4.9], "optB88-vdW": [0.04, 1.17, 1.6, 3.6, 5.0], "RPBE": [0.16, 1.24, 0.9, 3.0, 4.5], "bonds_at_the_saddle": "C–H 1.53 Å", "log10_prefactor": 13.9}, {"step": "2 H* → H2*, with no saddle by assumption", "times": "6", "note": "Many starts of H2* fell apart as they relaxed on the learned potential PET-MAD, so the simulation lets it split and rejoin with no saddle, beside any path that has one. DFT didn't test that.", "reaction_energy_eV": {"rev-vdW-DF2": 1.01, "r²SCAN+rVV10": 1.13, "optB88-vdW": 0.99, "RPBE": 0.95}}, {"step": "H2* → H2(g)", "times": "6", "rev-vdW-DF2": [0.4, 0.4, 10.5, 11.1, 11.6], "r²SCAN+rVV10": [0.49, 0.49, 9.5, 10.3, 10.9], "optB88-vdW": [0.35, 0.35, 11.0, 11.6, 11.9], "RPBE": [0.21, 0.21, 12.6, 12.8, 13.0], "log10_prefactor": 14.7}, {"step": "Mo* → Mo(s)", "reaction_energy_eV": {"rev-vdW-DF2": -1.12, "r²SCAN+rVV10": -1.18, "optB88-vdW": -1.03, "RPBE": -0.99}}]}, {"dose": "NH3", "sum": "10 NH3(g) + 4 C2* + 2 C* → 10 HCN(g) + 10 H2(g)", "steps": [{"step": "NH3(g) → NH3*", "times": "10", "rev-vdW-DF2": [-1.12, 0.0, 5.3, 5.2, 5.2], "r²SCAN+rVV10": [-1.21, 0.0, 5.3, 5.2, 5.2], "optB88-vdW": [-1.12, 0.0, 5.3, 5.2, 5.2], "RPBE": [-0.67, 0.0, 5.3, 5.2, 5.2]}, {"step": "C2* → 2 C*", "times": "4", "rev-vdW-DF2": [0.13, 1.78, -5.2, -2.0, 0.3], "r²SCAN+rVV10": [0.1, 1.82, -5.6, -2.3, 0.1], "optB88-vdW": [0.21, 1.78, -5.1, -1.9, 0.4], "RPBE": [0.35, 1.74, -4.7, -1.5, 0.7], "bonds_at_the_saddle": "C–C 2.06 Å", "log10_prefactor": 13.7}, {"step": "NH3* → NH2* + H*", "times": "10", "rev-vdW-DF2": [-0.83, 0.76, 5.8, 6.9, 7.7], "r²SCAN+rVV10": [-0.9, 0.78, 5.7, 6.8, 7.6], "optB88-vdW": [-0.82, 0.82, 5.2, 6.4, 7.3], "RPBE": [-0.65, 0.92, 4.1, 5.5, 6.5], "bonds_at_the_saddle": "N–H 1.33 Å", "log10_prefactor": 13.6}, {"step": "NH2* → NH* + H*", "times": "10", "rev-vdW-DF2": [-0.92, 0.52, 9.3, 10.0, 10.5], "r²SCAN+rVV10": [-1.03, 0.5, 9.5, 10.1, 10.6], "optB88-vdW": [-0.89, 0.59, 8.5, 9.3, 9.9], "RPBE": [-0.81, 0.62, 8.2, 9.1, 9.7], "bonds_at_the_saddle": "N–H 1.27 Å", "log10_prefactor": 14.5}, {"step": "NH* → H* + N*", "times": "10", "rev-vdW-DF2": [-0.2, 1.16, 2.6, 4.5, 5.9], "r²SCAN+rVV10": [-0.25, 1.21, 2.1, 4.1, 5.5], "optB88-vdW": [-0.2, 1.22, 2.0, 4.0, 5.4], "RPBE": [-0.2, 1.19, 2.4, 4.3, 5.7], "bonds_at_the_saddle": "N–H 1.30 Å", "log10_prefactor": 14.8}, {"step": "C* + N* → CN*", "times": "10", "rev-vdW-DF2": [0.51, 1.96, -7.7, -4.1, -1.5], "r²SCAN+rVV10": [0.58, 2.09, -9.1, -5.2, -2.5], "optB88-vdW": [0.52, 1.95, -7.5, -4.0, -1.4], "RPBE": [0.43, 1.84, -6.4, -3.0, -0.6], "bonds_at_the_saddle": "C–N 1.88 Å", "log10_prefactor": 13.2}, {"step": "CN* + H* → HCN*", "times": "10", "rev-vdW-DF2": [0.12, 1.24, 0.5, 2.8, 4.4], "r²SCAN+rVV10": [0.18, 1.32, -0.4, 2.1, 3.8], "optB88-vdW": [0.11, 1.25, 0.4, 2.7, 4.3], "RPBE": [0.08, 1.24, 0.5, 2.8, 4.4], "bonds_at_the_saddle": "C–H 1.65 Å", "log10_prefactor": 13.7}, {"step": "HCN* → HCN(g)", "times": "10", "rev-vdW-DF2": [3.36, 3.36, -18.3, -12.1, -7.8], "r²SCAN+rVV10": [3.65, 3.65, -21.4, -14.7, -10.0], "optB88-vdW": [3.23, 3.23, -16.9, -11.0, -6.8], "RPBE": [2.58, 2.58, -9.9, -5.2, -1.9], "log10_prefactor": 17.4}, {"step": "2 H* → H2*, with no saddle by assumption", "times": "10", "values": "as above"}, {"step": "H2* → H2(g)", "times": "10", "values": "as above"}]}]}, "competing_reactions": {"fastest_steps_of_each_reactant_and_ligand": {"MoH2Cp2*": [{"step": "MoH2Cp2* → MoHCp2* + H*, with no saddle by assumption", "values": "as above"}, {"step": "MoH2Cp2* → MoHCp2* + H*", "rev-vdW-DF2": [-0.2, 0.12, 12.1, 12.3, 12.5], "r²SCAN+rVV10": [-0.22, 0.15, 11.9, 12.1, 12.3], "optB88-vdW": [-0.19, 0.13, 12.0, 12.2, 12.4], "RPBE": [-0.21, 0.16, 11.8, 12.0, 12.2], "bonds_at_the_saddle": "Mo–H 2.42 Å", "log10_prefactor": 13.4}, {"step": "MoH2Cp2* → MoH2(Cp)* + (Cp)*", "rev-vdW-DF2": [-0.31, 0.31, 9.9, 10.6, 11.0], "r²SCAN+rVV10": [-0.38, 0.3, 10.0, 10.6, 11.0], "optB88-vdW": [-0.39, 0.27, 10.4, 10.9, 11.3], "RPBE": [-0.68, 0.18, 11.3, 11.7, 12.0], "bonds_at_the_saddle": "Mo–C 3.00 Å", "log10_prefactor": 13.3}, {"step": "MoH2Cp2* → MoH2Cp2(g)", "rev-vdW-DF2": [4.62, 4.62, -32.6, -23.8, -17.7], "r²SCAN+rVV10": [5.03, 5.03, -36.9, -27.4, -20.7], "optB88-vdW": [4.42, 4.42, -30.4, -22.0, -16.2], "RPBE": [2.34, 2.34, -8.3, -3.8, -0.7], "log10_prefactor": 16.8}], "NH3*": [{"step": "NH3* + N* → NH2* + NH*", "rev-vdW-DF2": [-0.63, 0.58, 7.3, 8.1, 8.7], "r²SCAN+rVV10": [-0.65, 0.62, 7.0, 7.8, 8.4], "optB88-vdW": [-0.62, 0.6, 7.1, 7.9, 8.5], "RPBE": [-0.45, 0.7, 6.1, 7.1, 7.8], "bonds_at_the_saddle": "N–H 1.22 Å, N–H 1.45 Å", "log10_prefactor": 13.2}, {"step": "NH3* → NH2* + H*", "values": "as above"}, {"step": "NH3* → NH3(g)", "rev-vdW-DF2": [1.12, 1.12, 4.3, 6.2, 7.5], "r²SCAN+rVV10": [1.21, 1.21, 3.3, 5.4, 6.8], "optB88-vdW": [1.12, 1.12, 4.3, 6.2, 7.4], "RPBE": [0.67, 0.67, 9.1, 10.2, 10.8], "log10_prefactor": 16.0}], "H2*": [{"step": "H2* → 2 H*", "rev-vdW-DF2": [-1.01, 0.07, 12.9, 12.9, 13.0], "r²SCAN+rVV10": [-1.13, 0.05, 13.0, 13.1, 13.1], "optB88-vdW": [-0.99, 0.09, 12.7, 12.8, 12.8], "RPBE": [-0.95, 0.07, 12.9, 12.9, 12.9], "bonds_at_the_saddle": "H–H 1.02 Å", "log10_prefactor": 13.5}, {"step": "H2* → H2(g)", "values": "as above"}], "(Cp)*": [{"step": "(Cp)* → CHCHCHCHCH*", "values": "as above"}, {"step": "(Cp)* → cyclo[CCHCHCHCH]* + H*", "rev-vdW-DF2": [-0.31, 0.75, 6.2, 7.3, 8.2], "r²SCAN+rVV10": [-0.41, 0.75, 6.2, 7.4, 8.2], "optB88-vdW": [-0.29, 0.8, 5.7, 6.9, 7.8], "RPBE": [-0.27, 0.78, 5.9, 7.1, 8.0], "bonds_at_the_saddle": "C–H 1.51 Å", "log10_prefactor": 14.0}]}, "the_precursor_alone": {"about": "One dose and purge of the precursor on the clean face at 400 °C, in rev-vdW-DF2's simulation.", "gases_given_off_less_taken_up_per_nm2": {"H2(g)": 8.6, "MoH2Cp2(g)": -1.5, "C2H2(g)": 0.011, "CpH(g)": 0.0056}, "left_on_each_nm2": {"C2*": 6.4, "C*": 0.84, "CCHCHCC*": 0.23}, "one_of_its_routes": "MoH2Cp2(g) → Mo(s) + 6 H2(g) + 5 C2*", "steps": [{"step": "MoH2Cp2(g) → MoH2Cp2*", "values": "as above"}, {"step": "MoH2Cp2* → MoHCp2* + H*, with no saddle by assumption", "values": "as above"}, {"step": "MoHCp2* → MoCp2* + H*", "values": "as above"}, {"step": "MoCp2* → Mo(Cp)* + (Cp)*", "values": "as above"}, {"step": "Mo(Cp)* → Mo* + (Cp)*", "values": "as above"}, {"step": "(Cp)* → CHCHCHCHCH*", "times": "2", "values": "as above"}, {"step": "CHCHCHCHCH* → CHCHCCHCH* + H*", "times": "2", "values": "as above"}, {"step": "CHCHCCHCH* → CHCHCCH* + CH*", "times": "2", "rev-vdW-DF2": [-0.7, 0.56, 7.8, 8.7, 9.4], "r²SCAN+rVV10": [-0.83, 0.51, 8.3, 9.2, 9.8], "optB88-vdW": [-0.64, 0.67, 6.5, 7.7, 8.6], "RPBE": [-0.72, 0.61, 7.2, 8.2, 9.0], "bonds_at_the_saddle": "C–C 1.90 Å", "log10_prefactor": 13.6}, {"step": "CHCHCCH* → C2H2* + CHC*", "times": "2", "rev-vdW-DF2": [-0.95, 0.41, 8.9, 9.6, 10.1], "r²SCAN+rVV10": [-1.09, 0.4, 9.0, 9.7, 10.2], "optB88-vdW": [-0.95, 0.46, 8.4, 9.2, 9.8], "RPBE": [-0.97, 0.46, 8.4, 9.2, 9.8], "bonds_at_the_saddle": "C–C 1.85 Å", "log10_prefactor": 13.2}, {"step": "C2H2* → CHC* + H*", "times": "2", "values": "as above"}, {"step": "CHC* → C2* + H*", "times": "4", "values": "as above"}, {"step": "CH* → C* + H*", "times": "2", "values": "as above"}, {"step": "2 C* → C2*", "rev-vdW-DF2": [-0.13, 1.65, -4.3, -1.3, 0.9], "r²SCAN+rVV10": [-0.1, 1.72, -5.0, -1.9, 0.4], "optB88-vdW": [-0.21, 1.57, -3.5, -0.6, 1.4], "RPBE": [-0.35, 1.39, -1.5, 1.1, 2.8], "bonds_at_the_saddle": "C–C 2.06 Å", "log10_prefactor": 13.2}, {"step": "2 H* → H2*, with no saddle by assumption", "times": "6", "values": "as above"}, {"step": "H2* → H2(g)", "times": "6", "values": "as above"}, {"step": "Mo* → Mo(s)", "values": "as above"}]}, "by_thermodynamics": {"about": "Each reactant's most favourable overall reaction by itself or with the film, whatever its rate, among the calculated solids and this network's gases, by rev-vdW-DF2's free energy at 300 °C.", "MoH2Cp2": {"reaction": "19 Mo(s) + MoH2Cp2(g) → 10 Mo2C(s) + 6 H2(g)", "electronic energy, and free energy at 200, 300 and 400 °C with each gas at 1 bar, in eV": {"rev-vdW-DF2": [-7.08, -11.15, -11.71, -12.3], "r²SCAN+rVV10": [-6.01, -10.07, -10.64, -11.23], "optB88-vdW": [-6.64, -10.7, -11.27, -11.86], "RPBE": [-4.25, -8.32, -8.88, -9.47]}, "agreement": "The functionals agree on the sign at 300 °C, where they differ by up to 2.83 eV, or 27% of its mean size."}, "NH3": {"reaction": "2 Mo(s) + NH3(g) → Mo2N(s) + 3/2 H2(g)", "electronic energy, and free energy at 200, 300 and 400 °C with each gas at 1 bar, in eV": {"rev-vdW-DF2": [-0.29, -0.78, -0.82, -0.86], "r²SCAN+rVV10": [-0.12, -0.61, -0.64, -0.69], "optB88-vdW": [-0.35, -0.84, -0.88, -0.92], "RPBE": [0.37, -0.12, -0.16, -0.2]}, "agreement": "The functionals agree on the sign at 300 °C, where they differ by up to 0.72 eV, or 115% of its mean size."}, "H2": "none"}, "decomposition_in_the_gas": {"method": "Single points in Gaussian bases in our DFT code, on PBE0-D3(BJ) structures, for the single steps that a search with the learned potential OrbMol-v2 found likeliest. Saddles have transition-state theory's rates, and bonds that break without one a ceiling, from rejoining at every collision. The rates are for 10 Pa of the vapour in 100 Pa of N2, and are forward ones alone, so less is lost where the products rejoin. Surfaces, chains and routes of several steps aren't counted, and can be far faster. Against 5 measured rates of silanes' and aluminium alkyls' eliminations at high pressure, the rates were off by a mean factor of 18.1 in ωB97M-V, 19.8 in PBE0-D3(BJ) and 86.0 in r²SCAN-D4. As free-energy barriers, in ωB97M-V, 8 differences between them of over 0.2 eV (0.68 on average) were 29% off, and 100% had the right sign. So ωB97M-V missed our pass mark (tenfold, with differences under 50% off and 85% right in sign). No transition metal's rate was checked, nor the slowing at low pressure. These rates aren't in the simulation.", "MoH2Cp2": {"fastest_at_400_°C": "MoH2Cp2 → MoCp2 + H2", "doubts": ["Some of these results are doubtful; see the notes after them."], "log10 of a ceiling on the calculated channels' forward rate per second at 200, 300 and 400 °C": {"ωB97M-V": [-1.3, 1.6, 3.7], "PBE0-D3(BJ)": [-1.9, 1.2, 3.3], "r²SCAN-D4": [-2.4, 0.8, 3.0], "ωB97M(2)": [-4.0, -0.6, 1.8]}, "notes_on_the_results": {"doubts": ["The fastest channel, MoH2Cp2 → MoCp2 + H2, needs a change of spin, so its real rate may be lower by many powers of ten.", "CCSD(T)'s barrier of MoH2Cp2 → MoCp2 + H2 isn't given, as its restricted orbitals can't hold opposed spins."]}}, "NH3": {"fastest_at_400_°C": "NH3 → NH2 + H", "log10 of a ceiling on the calculated channels' forward rate per second at 200, 300 and 400 °C": {"ωB97M-V": [-38.2, -29.6, -23.6], "PBE0-D3(BJ)": [-36.8, -28.6, -22.7], "r²SCAN-D4": [-36.3, -28.1, -22.3], "ωB97M(2)": [-38.4, -29.8, -23.8], "CCSD(T)": [-37.9, -29.4, -23.5]}}, "H2": {"fastest_at_400_°C": "H2 → 2 H", "log10 of a ceiling on the calculated channels' forward rate per second at 200, 300 and 400 °C": {"ωB97M-V": [-39.8, -31.6, -25.8], "PBE0-D3(BJ)": [-38.0, -30.1, -24.5], "r²SCAN-D4": [-39.4, -31.3, -25.6], "ωB97M(2)": [-39.8, -31.6, -25.8], "CCSD(T)": [-40.2, -31.9, -26.1]}}}}, "simulated_growth": {"about": "Simulated every 25 °C. Growth is the metal's atoms a nm² in the last cycle, and counts from 0.15. It's unlimited, as in chemical vapour deposition, if it's over 30 or if a dose of the precursor by itself still deposits over a quarter as much after 200 to 1,900 s of it, on the shared steps, which lack any traps or routes that this cycle's add. That deposit may then still be changing, by tenfold or more. What one reactant deposits otherwise is named at about that share, and etching is a net loss of the metal. Such rates assume an endless supply of gas. Self-limited growth needn't be saturated, since the cycle may clear the residues that stop a reactant by itself. A window is where growth is self-limited, the metal's share of the deposit is within 9 at.% of the film's, the precursor doesn't go on depositing with its residues, and no foreign solid is named. One is named only if it's favoured at the end of every dose (in unlimited growth, of the precursor's), among the elements and the incomplete set of compounds, nearly all binary, that were calculated. The face also has to hold over one atom a nm² of each of its foreign elements, even if only in whole ligands, so a solid may be favoured within a window too. Of several, the one that gains most for each of its atoms is named, though another may be more stable. All four functionals put every checked deposition from a halide, a carbonyl or RuO4 too far uphill, by about half of its enthalpy's mean size, so a lack of growth, or etching, may be false even where they agree.", "doubt": "As the precursor lands, a ligand already lets go of much of its hold on the metal, so its binding includes that, and its first barriers aren't those of the whole molecule. Whether a search finds such a form is partly chance, and can make similar precursors' binding differ by over 2 eV. The precursor's carbon has no sink in the model's main runs, so any that stays shuts the face, and limits the growth by assumption. A lack of deposition by the precursor alone, or a window's upper end, is therefore no sign that it's stable. In the other limit, if its carbon can also become graphite with no barrier, which may be too easy, the precursor alone first goes on depositing at 75 °C in rev-vdW-DF2. Only bare C atoms and chains become graphite, so any other fragments can jam the face, and delay that by over 100 K.", "rev-vdW-DF2": {"outcomes": {"50 to 75 °C": "no growth of Mo, with solid C favoured", "100 to 600 °C": "no growth of Mo, with solid MoC favoured", "625 to 650 °C": "self-limited growth, with solid MoC favoured"}, "°C": [100, 150, 200, 250, 300, 350, 400], "Mo in a cycle": [0, 0, 0, 0, 0.015, 0.07, 0.1], "Mo from the precursor alone, with no sink for its carbon": [0, 0, 0, 0, 0, 0, 0], "Mo from the precursor alone, if its residues can form solids, and its carbon graphite, with no barrier": [0.98, 12, 17, 18, 100, 930, 130000], "C left in broken ligands by its first dose": [17, 16, 16, 16, 15, 15, 15], "at_400_°C_where_the_cycles_give_no_growth": {"left_on_each_nm2": {"N*": 8.1, "C2*": 5.9, "C*": 1.4}, "most_limiting_step": "NH3* + N* → NH2* + NH*, in the dose and purge of NH3. Its barrier on the bare face is 0.58 eV. Made ten times faster both ways, it raises the growth a few cycles later from 0.1 to 0.4, the most of 32 tried that pile up no residue. Over the last 20 of 200 more cycles the mean growth is 0.4 with that haste, and 0.1 without."}}, "r²SCAN+rVV10": {"outcomes": {"50 to 100 °C": "no growth of Mo, with solid C favoured", "125 to 650 °C": "no growth of Mo, with solid MoC favoured"}, "°C": [100, 150, 200, 250, 300, 350, 400], "Mo in a cycle": [0, 0, 0, 0, 0.0062, 0.028, 0.095], "Mo from the precursor alone, with no sink for its carbon": [0, 0, 0, 0, 0, 0, 0], "Mo from the precursor alone, if its residues can form solids, and its carbon graphite, with no barrier": [0.37, 4.4, 26, 17, 61, 510, 130000], "C left in broken ligands by its first dose": [17, 17, 16, 16, 16, 15, 15], "at_400_°C_where_the_cycles_give_no_growth": {"left_on_each_nm2": {"N*": 8.3, "C2*": 5.9, "CN*": 0.97, "C*": 0.4}, "most_limiting_step": "NH3* + N* → NH2* + NH*, in the dose and purge of NH3. Its barrier on the bare face is 0.62 eV. Made ten times faster both ways, it raises the growth a few cycles later from 0.095 to 0.28, the most of 30 tried that pile up no residue. Over the last 20 of 200 more cycles the mean growth is 0.28 with that haste, and 0.095 without."}}, "optB88-vdW": {"outcomes": {"50 to 100 °C": "no growth of Mo, with solid C favoured", "125 to 200 °C": "no growth of Mo, with solid MoC favoured", "225 °C": "no growth of Mo, with solid C favoured", "250 to 275 °C": "no growth of Mo, with solid MoC favoured", "300 to 525 °C": "no growth of Mo, with solid C favoured", "550 °C": "self-limited growth, with solid C favoured", "575 to 650 °C": "self-limited growth, with solid MoC favoured"}, "°C": [100, 150, 200, 250, 300, 350, 400], "Mo in a cycle": [0, 0, 0, 0, 0.017, 0.049, 0.071], "Mo from the precursor alone, with no sink for its carbon": [0, 0, 0, 0, 0, 0, 0], "Mo from the precursor alone, if its residues can form solids, and its carbon graphite, with no barrier": [0.056, 0, 16, 14, 26, 180, 1400], "C left in broken ligands by its first dose": [17, 16, 16, 16, 16, 15, 15], "at_400_°C_where_the_cycles_give_no_growth": {"left_on_each_nm2": {"N*": 7.9, "C2*": 6.0, "C*": 1.6}, "most_limiting_step": "NH3* + N* → NH2* + NH*, in the dose and purge of NH3. Its barrier on the bare face is 0.60 eV. Made ten times faster both ways, it raises the growth a few cycles later from 0.073 to 0.44, the most of 30 tried that pile up no residue. Over the last 20 of 200 more cycles the mean growth is 0.44 with that haste, and 0.072 without."}}, "RPBE": {"outcomes": {"50 to 450 °C": "no growth of Mo, with solid C favoured", "475 to 650 °C": "self-limited growth, with solid Mo2C favoured"}, "°C": [100, 150, 200, 250, 300, 350, 400], "Mo in a cycle": [0, 0, 0, 0, 0.0062, 0.023, 0.074], "Mo from the precursor alone, with no sink for its carbon": [0, 0, 0, 0, 0, 0, 0], "Mo from the precursor alone, if its residues can form solids, and its carbon graphite, with no barrier": [0.16, 6.5, 11, 120, 1600, 17000, 130000], "C left in broken ligands by its first dose": [14, 14, 13, 13, 13, 12, 12], "at_400_°C_where_the_cycles_give_no_growth": {"left_on_each_nm2": {"N*": 7.2, "C2*": 5.3, "C*": 0.99}, "most_limiting_step": "C2H2* → C2H2(g), in the dose and purge of H2. Its barrier on the bare face is 3.41 eV. Made ten times faster both ways, it raises the growth a few cycles later from 0.074 to 0.16, the most of 34 tried that pile up no residue. Over the last 20 of 200 more cycles the mean growth is 0.16 with that haste, and 0.074 without."}}, "rev-vdW-DF2, if every adsorbate crowds every other": {"50 to 175 °C": "no growth of Mo, with solid C favoured", "200 to 400 °C": "no growth of Mo, with solid MoC favoured", "425 to 525 °C": "no growth of Mo, with solid C favoured", "550 to 650 °C": "no growth of Mo, with solid MoC favoured"}}, "one_simulated_cycle": {"about": "Cycle 3 of rev-vdW-DF2's simulation at 625 °C, on each nm². Only the largest amounts are given.", "doses": [{"dose": "MoH2Cp2", "gases_given_off_less_taken_up": {"H2(g)": 0.94, "MoH2Cp2(g)": -0.16, "N2(g)": 0.049}, "left_after_its_purge": {"N*": 6.5, "C2*": 6.4, "C*": 1.6}}, {"dose": "NH3", "gases_given_off_less_taken_up": {"H2(g)": 460, "NH3(g)": -310, "N2(g)": 150, "HCN(g)": 1.5}, "left_after_its_purge": {"N*": 6.9, "C2*": 5.2, "C*": 2.4}}, {"dose": "H2", "gases_given_off_less_taken_up": {"N2(g)": 0.17, "H2(g)": -0.066, "C2H2(g)": 0.029, "HCN(g)": 0.027, "C2H4(g)": 0.0087}, "left_after_its_purge": {"N*": 6.6, "C2*": 5.2, "C*": 2.4}}]}, "simulated_window_up_to_400_°C": {"rev-vdW-DF2": "none", "r²SCAN+rVV10": "none", "optB88-vdW": "none", "RPBE": "none", "agreement": "No functional has one.", "rev-vdW-DF2, if every adsorbate crowds every other": "none"}}